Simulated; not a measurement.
{"formula": "CaMgSn", "space_group": "P-62m", "property": "Bader charges", "method": {"name": "r²SCAN, with Bader's analysis of the density", "program": "our DFT code", "known_error": "In our tests on over 100 crystals, our DFT code's and VASP's mean charges of an element differed by 0.01 e in the median, and by about 0.3 e at most, in perchlorates, where our DFT code's match a calculation with all the electrons."}, "notes": ["Sites are numbered by element in the order of the structure's list, and are given only where an element's atoms differ by 0.05 e or more.", "A Bader charge is not an oxidation state: in a salt it's usually smaller, and in an alloy it also counts how the atoms share the space.", "Our own script averages the atoms' charges, and gives any maximum of the density on a bond between two like atoms of a non-metal or metalloid to those atoms.", "Electrons between the atoms, as in an electride, count as an atom's unless the density has a maximum there.", "The values leave out spin–orbit coupling."], "caution": "The crystal's structure or ground state is in some doubt; see the notes after the results.", "structure": {"cell": {"a": 7.677, "c": 4.716}, "sites": [["Ca", "3f", 0.4271, 0, 0], ["Mg", "3g", 0.7511, 0, 0.5], ["Sn", "1a", 0, 0, 0], ["Sn", "2d", "1/3", "2/3", 0.5]], "relaxed_in": "r²SCAN", "starting_structure": "a calculated one from the Open Quantum Materials Database"}, "values": {"mean_charges_e": {"Ca": 1.36, "Mg": 1.4, "Sn": -2.75}, "charges_of_unlike_sites_e": {"Sn1": -2.94, "Sn2": -2.66}, "mean_basin_volumes_Å3": {"Ca": 15.7, "Mg": 9.1, "Sn": 55.4}}, "ground_state": {"method": "r²SCAN", "program": "our DFT code", "energy_above_hull_meV_per_atom": 0, "magnetic_order": "none"}, "notes_on_the_results": {"notes": ["The remaining notes are on the crystal's structure and ground state.", "The ground state's bands, in r²SCAN, touch or overlap only slightly, and that functional can close a real gap."]}, "run_times": {"this_property": ["Our DFT code, r²SCAN single point with Bader charges (9 atoms, 539 k-points): 35 s on 4 vCPUs (AMD EPYC)."]}}